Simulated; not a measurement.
{"material": "ReB₂ on 6H-SiC(0001)", "family": "contacts to silicon carbide", "design": {"semiconductor": "6H-SiC", "face": "(0001)", "contact": "ReB2"}, "name": "ReB₂ on 6H-SiC(0001)", "semiconductor": "6H-SiC", "semiconductor_face": "(0001)", "contact": "ReB2", "contact_structure": "relaxed from COD 2310090", "contact_space_group": "P6_3/mmc", "spin": "none, so any magnetic order is left out", "terminating_element": null, "segregated_element": null, "method": "Periodic cells of alternating semiconductor and contact, each with two interfaces and its own orientation of the contact, which takes the strain. The learned potential PET-MAD chose each cell's endings and arrangement. Our DFT code then relaxed all but the semiconductor's middle in r²SCAN (PAW, 480 eV). A barrier joins r²SCAN's Fermi level to the bulk's HSE06 band edges through the electrostatic potential in that middle, with spin–orbit coupling in the valence edge. It is the named face's, and the interface energy is the mean of that face's and the opposite one's. The interface energy is against the bulk semiconductor and the strained contact, whose strain energy is the learned potential's, at the chemical potentials given, which are in the middle of any range that is left free, and against the pure element for any added atoms. That with no reservoir has each cell at the potentials that favour it least, of those that the two crystals allow. A relaxation has settled once its forces are under 0.12 eV/Å and the next step promises under 0.03 eV, or once they are under 0.35 eV/Å and two steps have gained under 0.03 eV.", "check_against_measurements": {"summary": "This method failed its comparison with measurements on such contacts. Against 8 published barriers of cleanly laid or reacted contacts on bare 6H-SiC, it was 0.39 eV off (root mean square), and 0.18 eV too high on average. Seven more, on oxygen-covered 3C-SiC, were 0.71 eV too low. Over all 15, the difference between two contacts was 0.51 eV off, which is worse than the 0.41 eV of predicting none, and had the right sign in only 12 of 23 pairs that differ by 0.2 eV or more. Most compounds, and interface energies, are unchecked. The calculated gaps are 0.11 to 0.14 eV under the measured ones in Hara's thesis (Kyoto University). So these values are this method's, and aren't known to be a real contact's.", "properties": {}}, "notes": ["with one cell, the barrier is that of the arrangement found, and another search could give a different one", "on this polar face the barrier is rough, as the potential's slope in the semiconductor's middle is followed in a straight line to the face", "every interface is clean and at 0 K; the search lets the outer 3 to 4 Å of each crystal mix, which for a reactive metal can take up most or all of the contact, as that may be only 11 Å thick", "the search is short and can miss the lowest arrangement, and the barriers have no image lowering or band bending", "the k-mesh is shifted to leave out the zone's centre, so states at a band's very edge aren't sampled; a negative barrier means that the Fermi level lies in the band, and its size is rough", "VASP supplied the band edges' small steps from the k-mesh to the true extrema, and the spin–orbit shift", "the search could add or remove outer atoms, so the element that meets the contact needn't be the one that usually ends this face"], "caution": "Some of these results are doubtful; see the notes after them.", "electron_barrier_eV": -0.01, "hole_barrier_eV": 2.92, "hse06_band_gap_eV": 2.91, "interface_energy_J_per_m2": 2.06, "interface_energy_with_no_reservoir_J_per_m2": 3.08, "values_are": "means over the cells", "cells_without_a_result": 0, "barrier_standard_error_eV": 0.27, "barrier_standard_error_is": "from the 0.27 eV by which such a contact's cells usually scatter", "chemical_potentials_against_the_elements_eV": {"Si": -0.36, "C": -0.36, "Re": -0.69, "B": -0.34}, "cells": [{"contact_face": "(0001)", "contact_strains_percent": [6.0, 6.0], "area_angstrom2": 24.6, "formula": "C27B18Re12Si30", "electron_barrier_eV": -0.01, "hole_barrier_eV": 2.92, "interface_energy_J_per_m2": 2.06, "rough_electron_barrier_at_the_opposite_face_eV": 0.78, "k_mesh": [6, 6, 1], "largest_force_eV_per_angstrom": 0.105, "relaxation_settled": true, "thickest_mixed_layer_angstrom": 0.0, "contact_atoms": 30, "contact_atoms_over_3.6_angstrom_from_the_semiconductors": 18, "structure_from_the_learned_potential": {"lattice_angstrom": [[0.0, 5.329, 0.0], [-4.615, -2.664, 0.0], [-0.004, 1.773, 37.204]], "species": ["B", "B", "B", "B", "B", "B", "Re", "Re", "Re", "Si", "Si", "Si", "C", "C", "C", "Si", "Si", "Si", "C", "C", "C", "Si", "Si", "Si", "C", "C", "C", "Si", "Si", "Si", "C", "C", "C", "Si", "Si", "Si", "C", "C", "C", "Si", "Si", "Si", "C", "C", "C", "Si", "Si", "Si", "C", "C", "C", "Si", "Si", "Si", "C", "C", "C", "Si", "Si", "Si", "C", "C", "C", "Si", "Si", "Si", "Re", "Re", "Re", "B", "B", "B", "B", "B", "B", "Re", "Re", "Re", "B", "B", "B", "B", "B", "B", "Re", "Re", "Re"], "cartesian_positions_angstrom": [[-0.002, -0.003, -16.14], [-1.541, 2.661, -16.14], [-3.079, -0.003, -16.14], [-3.079, -1.779, -15.394], [-1.541, 0.885, -15.394], [-0.003, 3.55, -15.394], [-3.077, -0.002, -13.914], [-4.616, -2.667, -13.914], [-1.539, 2.662, -13.914], [-4.615, 0.886, -12.25], [-3.076, -1.778, -12.25], [-1.538, 0.886, -12.25], [-4.615, 0.887, -10.384], [-3.077, 3.552, -10.384], [-1.539, 0.887, -10.384], [-1.539, 4.439, -9.75], [-4.616, -0.89, -9.75], [-3.077, 1.775, -9.75], [-1.54, 4.44, -7.877], [-4.616, -0.889, -7.876], [-3.078, 1.776, -7.876], [-1.539, 2.664, -7.231], [-4.616, 2.664, -7.231], [-3.078, -0.001, -7.231], [-3.079, 0.0, -5.347], [-0.001, -0.001, -5.347], [-1.539, 2.665, -5.347], [-0.001, 1.775, -4.714], [-1.54, 4.441, -4.714], [-3.077, 1.776, -4.714], [0.0, 1.776, -2.831], [-1.538, 4.441, -2.831], [-3.077, 1.776, -2.831], [-1.538, 0.888, -2.204], [-3.077, -1.776, -2.204], [0.0, 3.553, -2.204], [-1.538, 0.888, -0.317], [-3.077, -1.776, -0.317], [0.0, 3.553, -0.317], [-3.077, 0.0, 0.314], [0.0, 0.0, 0.314], [-1.538, 2.664, 0.314], [-3.077, 0.0, 2.206], [0.0, 0.0, 2.206], [-1.538, 2.664, 2.206], [-1.538, 0.888, 2.831], [-3.077, -1.776, 2.831], [0.0, 3.553, 2.831], [-1.538, 0.888, 4.73], [-3.076, -1.776, 4.729], [0.001, 3.553, 4.729], [0.0, 1.776, 5.34], [-1.538, 4.44, 5.341], [-3.076, 1.776, 5.341], [-1.538, 4.444, 7.25], [-3.076, 1.778, 7.25], [-4.615, -0.886, 7.249], [-3.077, 0.002, 7.858], [-4.615, 2.667, 7.858], [-1.538, 2.667, 7.858], [-3.081, 0.003, 9.764], [-0.004, 5.332, 9.764], [-1.542, 2.667, 9.764], [-3.079, 1.778, 10.377], [-4.618, -0.886, 10.377], [-1.541, 4.443, 10.377], [-3.079, 0.0, 12.219], [-4.618, 2.664, 12.219], [-1.541, 2.664, 12.219], [-3.08, 1.775, 13.652], [-1.541, 4.44, 13.652], [-0.003, 1.775, 13.652], [-0.005, 5.326, 14.414], [-1.543, 2.661, 14.414], [-3.082, -0.003, 14.414], [-3.08, 1.772, 15.883], [-0.003, 1.772, 15.883], [-1.541, 4.437, 15.883], [-1.543, 2.66, 17.364], [-3.081, -0.004, 17.364], [-0.004, 5.324, 17.364], [-3.083, 1.772, 18.106], [-0.006, 1.772, 18.106], [-1.544, 4.436, 18.106], [-1.544, 2.66, 19.583], [-3.082, -0.005, 19.583], [-0.005, 5.324, 19.583]]}, "structure_relaxed_in_r2scan": {"lattice_angstrom": [[0.0, 5.329, 0.0], [-4.615, -2.664, 0.0], [-0.0, 1.775, 37.144]], "species": ["B", "B", "B", "B", "B", "B", "Re", "Re", "Re", "Si", "Si", "Si", "C", "C", "C", "Si", "Si", "Si", "C", "C", "C", "Si", "Si", "Si", "C", "C", "C", "Si", "Si", "Si", "C", "C", "C", "Si", "Si", "Si", "C", "C", "C", "Si", "Si", "Si", "C", "C", "C", "Si", "Si", "Si", "C", "C", "C", "Si", "Si", "Si", "C", "C", "C", "Si", "Si", "Si", "C", "C", "C", "Si", "Si", "Si", "Re", "Re", "Re", "B", "B", "B", "B", "B", "B", "Re", "Re", "Re", "B", "B", "B", "B", "B", "B", "Re", "Re", "Re"], "cartesian_positions_angstrom": [[-0.003, 0.0, -16.143], [-1.542, 2.664, -16.143], [-3.08, 0.0, -16.143], [-3.079, -1.777, -15.402], [-1.54, 0.888, -15.402], [-0.002, 3.552, -15.402], [-3.078, -0.001, -13.918], [-4.616, -2.665, -13.918], [-1.54, 2.664, -13.918], [-4.615, 0.887, -12.26], [-3.077, -1.778, -12.26], [-1.539, 0.887, -12.26], [-4.615, 0.886, -10.378], [-3.076, 3.552, -10.378], [-1.539, 0.887, -10.378], [-1.538, 4.439, -9.759], [-4.615, -0.89, -9.759], [-3.077, 1.776, -9.759], [-1.539, 4.44, -7.869], [-4.615, -0.889, -7.869], [-3.077, 1.775, -7.869], [-1.538, 2.664, -7.239], [-4.615, 2.664, -7.24], [-3.077, -0.001, -7.239], [-3.077, -0.0, -5.344], [-0.0, -0.0, -5.344], [-1.539, 2.664, -5.344], [-0.0, 1.776, -4.721], [-1.539, 4.44, -4.721], [-3.077, 1.776, -4.721], [0.0, 1.776, -2.831], [-1.538, 4.441, -2.831], [-3.077, 1.776, -2.831], [-1.538, 0.888, -2.204], [-3.077, -1.776, -2.204], [0.0, 3.553, -2.204], [-1.538, 0.888, -0.317], [-3.077, -1.776, -0.317], [0.0, 3.553, -0.317], [-3.077, 0.0, 0.314], [0.0, 0.0, 0.314], [-1.538, 2.664, 0.314], [-3.077, 0.0, 2.206], [0.0, 0.0, 2.206], [-1.538, 2.664, 2.206], [-1.538, 0.888, 2.831], [-3.077, -1.776, 2.831], [0.0, 3.553, 2.831], [-1.538, 0.887, 4.724], [-3.077, -1.777, 4.724], [-0.0, 3.552, 4.724], [-0.0, 1.776, 5.346], [-1.538, 4.44, 5.346], [-3.077, 1.776, 5.346], [-1.54, 4.44, 7.241], [-3.077, 1.776, 7.241], [-4.616, -0.89, 7.242], [-3.078, -0.0, 7.864], [-4.616, 2.663, 7.864], [-1.539, 2.664, 7.864], [-3.078, -0.001, 9.742], [-0.001, 5.328, 9.742], [-1.539, 2.664, 9.742], [-3.077, 1.775, 10.387], [-4.616, -0.889, 10.387], [-1.539, 4.44, 10.387], [-3.077, -0.002, 12.212], [-4.616, 2.662, 12.212], [-1.539, 2.662, 12.212], [-3.078, 1.774, 13.662], [-1.54, 4.439, 13.662], [-0.002, 1.774, 13.662], [-0.002, 5.327, 14.42], [-1.54, 2.662, 14.42], [-3.078, -0.002, 14.42], [-3.078, 1.774, 15.846], [-0.002, 1.774, 15.846], [-1.54, 4.438, 15.846], [-1.541, 2.663, 17.352], [-3.08, -0.002, 17.352], [-0.003, 5.327, 17.352], [-3.08, 1.775, 18.067], [-0.003, 1.775, 18.067], [-1.542, 4.439, 18.067], [-1.542, 2.663, 19.55], [-3.08, -0.002, 19.55], [-0.003, 5.327, 19.55]]}}], "notes_on_the_results": {"notes": ["at electron barriers under 0.04 eV the Fermi level is inside r²SCAN's own conduction band, whose electrons may hold the barrier up", "the search could add or remove atoms at the chemical potentials given, as if from a reservoir, and the interface energy includes what that gained; had the two crystals been their only source, with pure elements left over, the same cells would give 3.08 J/m², or less if those elements reacted in turn"]}, "run_times": ["structure search with the learned potential PET-MAD, 3 runs (87 to 238 atoms): 687 to 1,531 s each on 16 vCPUs (AMD EPYC, Intel Xeon).", "r²SCAN relaxation in our DFT code (87 atoms): 138 s on 16 vCPUs (Intel Xeon).", "r²SCAN single point in our DFT code (87 atoms): 220 s on 16 vCPUs (Intel Xeon)."]}